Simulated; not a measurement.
{"material": "amorphous SiO₂/largely crystalline HfO₂ with an oxide layer of Mo, at 10.9×10¹⁴ cations/cm²", "family": "thinner and thicker dipole layers between amorphous silica and largely crystalline hafnia", "design": {"dopant": "Mo", "codopant": null, "share": 50, "cations": 12}, "added_cations_1e14_per_cm2": {"Mo": 10.88}, "method": "Learned potentials made this structure. NEP89 quenched the two films, and PET-MAD relaxed them, and then, with every mass set to 25 u, melted the middle of the stack at 5000 K, held it at 3200 K for 4.5 ps, cooled it to 1400 K in 9 ps and then to 100 K, and relaxed it. r²SCAN at 500 eV (PAW, Γ point, dipole correction) then relaxed it for up to 12 steps, towards 0.12 eV/Å. Atoms tagged 0 stayed where the potentials put them, and those tagged 2 moved as one body. The undoped stacks' and crystalline oxides' values were calculated beforehand in the DFT code, with the same PAW files. A threshold shift is the vacuum step of a blank, which is the same stack with a layer of HfO₂, less this stack's. The blank's layer has as many cations as this one. What HSE06 adds to the blank is taken from a blank with eight. No cell was tested for whether bonds still join the silica to the hafnia.", "check_against_measurements": "At this dose the method failed its check. With La, Al and Y, mean shifts from the blank were 0.37 V off, where predicting no shift gives 0.29, though the three came out in the measured order. From the stack with no layer, which wasn't the check's zero, they were 0.20 V off. The measured values were interpolated or scaled from other doses, and the other elements and quantities are unchecked at this one. No measured shift was compared for Mo.", "limits": "There is no silicon channel, gate metal or fixed charge, and the layer was put at the interface by hand. The potentials have no explicit long-range electrostatics. PET-MAD's energies favour large dipoles more than r²SCAN's do, so it probably exaggerates differences between layers. The slab's free faces can set its gap. The melt's height is fixed by an assumed volume for each oxide, which the added thickness mostly repeats.", "note": "This is one small glass. Its step scatters from glass to glass by 0.6 to 1.2 V, depending on the layer, so only the mean of many is a prediction. A state's shares are as the DFT code divides it among the atoms, and another division would give other shares.", "zero_of_the_shifts": "The blank only adds HfO₂ to HfO₂, which should shift nothing, yet its vacuum step lies 0.41 ± 0.05 V from that of the stack with no layer, for an unknown cause. So the zero of these shifts is unsure by about that much, and those from the blank were mostly more negative than the measured ones.", "threshold_shift_of_all_cells_V": {"mean": -0.455, "standard_error": 0.092, "cells": 126, "mean_from_the_stack_with_no_layer": -0.041}, "r2SCAN": {"vacuum_step_hafnia_less_silica_eV": -2.061, "slab_gap_eV": 1.777, "highest_filled_state_shares": {"O": 0.97, "Si": 0.0, "Hf": 0.0, "Mo": 0.03}, "lowest_empty_state_shares": {"O": 0.41, "Si": 0.0, "Hf": 0.03, "Mo": 0.57}, "threshold_shift_V": 0.318, "largest_force_left_eV_per_angstrom": 0.632, "dopants": {"Mo": {"effective_coordination_number": 4.04, "oxygen_bond_angstrom": 1.793, "share_of_its_oxygens_on_Si": 0.17, "share_of_its_oxygens_on_Hf": 0.4}}, "Si_O_Si_bridges": 43, "oxygens_on_one_Si": 10, "O_O_bonds": 0}, "structure_from_the_learned_potentials": {"cell_angstrom": [10.5, 10.5, 33.0], "elements": "O O O O Si O O Si Si Si O O Si O O O O Si Si O O O O O Si Si O Si O O O O O Si Si Si O Si Si Si Si O O O O O O Si O O O O O O O O O O Si Si Si O O Si O O Si O O O Si O O O O O Hf O O Hf O O O O Hf O O O O O O O Hf O Hf O Hf O O Hf O O Hf Hf Hf Hf O Hf Hf O O Hf O O Hf O O O O O O Hf Hf O Hf O O O O O Hf Hf Hf O O Hf O Hf O O Hf O O O O O O O O O Mo Mo O O O Mo Mo O O O O O Mo Mo O O O Mo O O O Mo O Mo O Mo Mo O O Mo O O O O O O O O O O O O", "tags": "101101000001100010010001011001010111111110001101100101011110111010010001211112222122122111112211122211121112211212122121211121121212222212211222111111111111111111111111111111111111111111111111", "positions_angstrom": [[2.353, 6.271, 10.543], [8.428, 9.501, 7.429], [1.253, 2.471, 9.578], [1.322, 3.835, 11.781], [6.46, 1.243, 5.952], [1.448, 7.811, 15.839], [7.334, 5.438, 5.67], [0.918, 10.482, 6.467], [5.293, 10.36, 8.197], [8.407, 6.592, 6.128], [3.147, 2.494, 6.036], [0.795, 5.155, 15.39], [5.933, 8.971, 10.595], [2.041, 4.934, 6.006], [6.105, 4.55, 7.919], [6.341, 0.931, 7.545], [5.234, 10.241, 9.794], [0.314, 2.493, 8.279], [7.405, 8.448, 8.124], [3.074, 8.039, 8.896], [0.814, 1.424, 7.189], [8.409, 8.034, 5.297], [5.873, 8.886, 7.736], [4.822, 4.01, 12.407], [0.693, 5.272, 6.874], [6.897, 0.707, 12.058], [7.509, 1.259, 10.64], [3.574, 0.929, 6.081], [9.287, 2.164, 8.672], [3.366, 2.307, 11.004], [3.861, 0.274, 7.556], [5.527, 1.539, 12.244], [2.281, 0.068, 5.569], [1.647, 8.868, 9.034], [3.749, 6.924, 9.965], [10.278, 4.279, 11.56], [7.723, 8.865, 18.93], [0.934, 6.376, 9.724], [8.991, 1.709, 10.226], [1.806, 2.458, 11.111], [0.022, 5.699, 14.119], [7.872, 6.982, 7.62], [10.147, 10.115, 5.518], [5.003, 0.852, 5.283], [6.485, 9.633, 11.959], [0.505, 7.933, 9.76], [0.218, 3.897, 7.538], [4.837, 2.714, 11.436], [9.853, 0.361, 10.528], [9.927, 5.966, 6.102], [1.153, 6.205, 8.101], [4.786, 7.844, 10.84], [7.592, 0.254, 5.292], [5.151, 3.37, 15.246], [3.555, 4.084, 8.046], [5.478, 3.066, 9.985], [3.089, 9.792, 21.863], [4.643, 5.609, 9.668], [0.718, 10.412, 11.272], [6.264, 4.364, 6.288], [8.3, 8.63, 17.359], [1.83, 10.038, 10.142], [10.315, 5.414, 10.387], [4.898, 4.13, 8.96], [9.373, 3.018, 11.133], [6.743, 2.852, 5.838], [3.355, 4.049, 6.421], [1.255, 1.239, 12.003], [0.94, 9.397, 7.671], [4.732, 4.597, 5.732], [8.635, 9.6, 5.82], [7.25, 8.462, 9.747], [4.602, 9.594, 25.902], [5.981, 0.916, 23.821], [0.547, 0.77, 23.967], [8.449, 4.491, 24.074], [0.276, 6.346, 17.017], [7.371, 0.848, 27.662], [2.074, 9.592, 25.696], [0.831, 2.594, 27.284], [7.371, 7.85, 27.673], [0.581, 9.695, 22.043], [7.371, 4.343, 27.668], [4.928, 4.348, 27.71], [4.599, 0.971, 22.221], [4.928, 7.842, 27.713], [4.607, 2.596, 25.897], [8.53, 7.833, 24.023], [8.484, 0.801, 24.09], [0.504, 4.113, 23.531], [3.273, 2.566, 22.165], [5.963, 7.931, 23.853], [6.076, 2.595, 27.291], [9.85, 9.594, 25.905], [1.891, 2.526, 23.584], [0.76, 7.809, 23.714], [4.471, 4.279, 22.236], [4.929, 0.847, 27.713], [7.322, 6.103, 25.713], [6.075, 9.594, 27.294], [4.978, 10.003, 17.71], [7.815, 5.005, 21.8], [2.512, 5.024, 19.904], [0.826, 6.095, 27.287], [7.048, 2.695, 23.641], [1.947, 9.577, 23.614], [1.591, 5.924, 18.386], [3.488, 7.844, 26.182], [6.071, 6.095, 27.294], [3.095, 4.351, 24.059], [10.29, 6.079, 22.194], [8.735, 7.846, 26.195], [7.879, 0.992, 13.283], [7.321, 9.596, 25.709], [6.938, 6.12, 23.568], [4.605, 6.096, 25.894], [10.184, 4.348, 27.715], [5.282, 6.172, 22.259], [2.124, 7.848, 27.66], [9.542, 0.997, 20.661], [9.851, 6.098, 25.901], [1.561, 5.856, 23.59], [7.064, 9.641, 23.612], [3.207, 0.78, 24.008], [3.491, 4.346, 26.179], [1.533, 0.347, 19.76], [5.805, 2.671, 22.016], [2.078, 2.597, 25.696], [2.747, 7.611, 20.898], [2.125, 4.342, 27.653], [4.526, 8.044, 22.241], [3.493, 0.845, 26.179], [8.739, 4.347, 26.194], [10.184, 0.846, 27.713], [9.854, 2.598, 25.901], [0.83, 9.592, 27.286], [3.264, 7.937, 23.888], [8.742, 0.846, 26.191], [2.124, 0.842, 27.65], [2.45, 5.346, 21.882], [9.742, 8.069, 22.375], [2.075, 6.101, 25.7], [10.182, 7.843, 27.717], [7.327, 2.6, 25.707], [4.654, 0.97, 20.192], [9.763, 7.998, 17.493], [8.615, 7.808, 12.209], [4.327, 4.57, 20.229], [0.233, 8.165, 20.234], [1.814, 3.188, 19.681], [4.078, 4.001, 14.135], [9.419, 4.404, 22.147], [0.484, 9.276, 12.398], [6.065, 0.682, 15.379], [8.23, 10.073, 16.677], [7.401, 5.649, 16.514], [6.993, 7.567, 19.987], [7.255, 7.556, 16.71], [7.252, 5.271, 14.868], [7.32, 6.098, 19.246], [2.687, 10.407, 16.177], [3.084, 8.628, 13.57], [3.485, 9.233, 17.056], [5.192, 1.302, 18.498], [9.787, 4.826, 12.996], [6.132, 4.853, 17.288], [8.96, 9.532, 14.322], [9.701, 8.31, 13.368], [2.486, 8.778, 18.58], [4.129, 2.406, 17.783], [3.952, 7.875, 16.012], [1.763, 8.998, 20.305], [10.275, 2.001, 18.276], [2.559, 7.344, 14.499], [6.782, 1.872, 18.438], [7.75, 0.702, 15.204], [9.783, 0.862, 22.529], [5.891, 4.37, 23.883], [8.301, 2.196, 15.737], [0.523, 1.902, 19.763], [9.519, 6.888, 14.668], [9.1, 5.256, 17.157], [0.769, 1.949, 21.935], [1.058, 6.795, 13.348], [8.821, 2.544, 22.539], [5.258, 7.814, 20.136], [9.992, 3.772, 20.629], [3.602, 5.839, 14.35], [7.788, 7.466, 21.629], [8.611, 9.817, 22.208], [2.743, 2.977, 14.157], [5.707, 9.67, 22.056]]}, "structure_after_r2SCAN": {"cell_angstrom": [10.5, 10.5, 33.0], "elements": "O O O O Si O O Si Si Si O O Si O O O O Si Si O O O O O Si Si O Si O O O O O Si Si Si O Si Si Si Si O O O O O O Si O O O O O O O O O O Si Si Si O O Si O O Si O O O Si O O O O O Hf O O Hf O O O O Hf O O O O O O O Hf O Hf O Hf O O Hf O O Hf Hf Hf Hf O Hf Hf O O Hf O O Hf O O O O O O Hf Hf O Hf O O O O O Hf Hf Hf O O Hf O Hf O O Hf O O O O O O O O O Mo Mo O O O Mo Mo O O O O O Mo Mo O O O Mo O O O Mo O Mo O Mo Mo O O Mo O O O O O O O O O O O O", "tags": "101101000001100010010001011001010111111110001101100101011110111010010001211112222122122111112211122211121112211212122121211121121212222212211222111111111111111111111111111111111111111111111111", "positions_angstrom": [[2.323, 6.265, 10.543], [8.428, 9.501, 7.429], [1.252, 2.535, 9.604], [1.085, 3.876, 11.87], [6.46, 1.243, 5.952], [1.222, 7.84, 15.94], [7.334, 5.438, 5.67], [0.918, 10.482, 6.467], [5.293, 10.36, 8.197], [8.407, 6.592, 6.128], [3.147, 2.494, 6.036], [0.36, 5.196, 15.504], [5.904, 8.965, 10.592], [2.041, 4.934, 6.006], [6.105, 4.55, 7.919], [6.341, 0.931, 7.545], [5.198, 10.226, 9.788], [0.314, 2.493, 8.279], [7.405, 8.448, 8.124], [3.054, 8.051, 8.914], [0.814, 1.424, 7.189], [8.409, 8.034, 5.297], [5.873, 8.886, 7.736], [5.294, 4.126, 12.519], [0.693, 5.272, 6.874], [6.782, 0.755, 11.965], [7.46, 1.232, 10.552], [3.574, 0.929, 6.081], [9.287, 2.164, 8.672], [3.343, 2.929, 11.147], [3.861, 0.274, 7.556], [5.377, 1.535, 12.129], [2.281, 0.068, 5.569], [1.632, 8.886, 9.044], [3.724, 6.921, 9.966], [10.096, 4.38, 11.548], [7.192, 9.217, 18.712], [0.909, 6.392, 9.713], [8.935, 1.781, 10.233], [1.794, 2.64, 11.148], [-0.093, 5.803, 14.121], [7.872, 6.982, 7.62], [10.147, 10.115, 5.518], [5.003, 0.852, 5.283], [6.427, 9.667, 11.952], [0.492, 7.952, 9.765], [0.218, 3.897, 7.538], [4.897, 2.919, 11.501], [9.887, 0.535, 10.681], [9.927, 5.966, 6.102], [1.153, 6.205, 8.101], [4.764, 7.834, 10.853], [7.592, 0.254, 5.292], [5.259, 3.522, 15.426], [3.555, 4.084, 8.046], [5.504, 3.094, 9.996], [2.48, 10.215, 21.996], [4.622, 5.612, 9.666], [0.787, 10.534, 11.311], [6.264, 4.364, 6.288], [8.005, 9.042, 17.249], [1.804, 10.07, 10.136], [10.244, 5.471, 10.349], [4.898, 4.13, 8.96], [9.161, 3.148, 11.105], [6.743, 2.852, 5.838], [3.355, 4.049, 6.421], [1.485, 1.307, 12.0], [0.94, 9.397, 7.671], [4.732, 4.597, 5.732], [8.635, 9.6, 5.82], [7.23, 8.466, 9.75], [3.979, 10.058, 26.09], [5.353, 1.388, 24.021], [-0.078, 1.244, 24.178], [7.834, 4.951, 24.277], [-0.16, 6.585, 16.961], [6.748, 1.312, 27.85], [1.45, 10.056, 25.884], [0.208, 3.058, 27.473], [6.747, 8.314, 27.862], [-0.026, 10.191, 22.237], [6.747, 4.807, 27.856], [4.304, 4.812, 27.899], [3.994, 1.458, 22.39], [4.304, 8.306, 27.901], [3.983, 3.06, 26.085], [7.897, 8.261, 24.139], [7.855, 1.299, 24.281], [-0.1, 4.611, 23.724], [2.682, 3.051, 22.376], [5.354, 8.405, 23.996], [5.453, 3.059, 27.479], [9.226, 10.058, 26.093], [1.293, 3.019, 23.778], [0.147, 8.303, 23.913], [3.876, 4.758, 22.418], [4.306, 1.311, 27.901], [6.699, 6.567, 25.901], [5.451, 10.058, 27.482], [4.24, 10.817, 17.715], [7.25, 5.606, 22.04], [1.965, 5.603, 20.089], [0.202, 6.559, 27.475], [6.443, 3.15, 23.833], [1.347, 10.029, 23.784], [0.975, 6.253, 18.495], [2.865, 8.309, 26.37], [5.447, 6.56, 27.482], [2.484, 4.826, 24.259], [9.757, 6.564, 22.366], [8.112, 8.31, 26.384], [7.763, 1.157, 13.166], [6.697, 10.06, 25.897], [6.311, 6.569, 23.796], [3.982, 6.561, 26.082], [9.56, 4.812, 27.904], [4.71, 6.636, 22.439], [1.501, 8.312, 27.848], [8.961, 1.523, 20.87], [9.228, 6.562, 26.089], [0.982, 6.368, 23.772], [6.439, 10.118, 23.796], [2.586, 1.236, 24.176], [2.868, 4.81, 26.367], [0.951, 0.853, 19.954], [5.218, 3.137, 22.203], [1.454, 3.061, 25.884], [2.221, 8.036, 20.936], [1.501, 4.806, 27.841], [3.959, 8.495, 22.341], [2.87, 1.309, 26.368], [8.116, 4.811, 26.382], [9.561, 1.31, 27.902], [9.23, 3.062, 26.09], [0.206, 10.056, 27.474], [2.658, 8.378, 24.02], [8.118, 1.31, 26.379], [1.501, 1.307, 27.838], [1.9, 5.85, 22.091], [9.162, 8.552, 22.51], [1.452, 6.565, 25.888], [9.559, 8.307, 27.906], [6.703, 3.065, 25.895], [4.002, 1.51, 20.354], [9.373, 8.257, 17.488], [8.598, 8.05, 12.14], [3.749, 5.04, 20.418], [-0.291, 8.668, 20.384], [1.181, 3.761, 20.028], [4.529, 4.428, 14.233], [8.837, 4.913, 22.367], [0.507, 9.413, 12.467], [5.925, 0.818, 15.225], [8.177, 10.518, 16.661], [6.857, 6.25, 16.222], [6.506, 8.028, 19.934], [6.984, 8.124, 16.337], [6.494, 5.74, 14.586], [6.72, 6.5, 19.295], [1.955, 10.629, 16.081], [2.937, 8.806, 13.734], [2.898, 9.739, 17.136], [4.446, 2.011, 18.662], [9.615, 5.035, 12.951], [5.555, 5.723, 17.133], [8.811, 9.739, 14.298], [9.615, 8.542, 13.361], [1.916, 9.325, 18.702], [3.348, 3.14, 18.043], [3.646, 8.398, 16.283], [1.232, 9.501, 20.439], [9.752, 2.576, 18.494], [2.474, 7.486, 14.647], [6.009, 2.633, 18.592], [7.597, 0.975, 15.087], [9.169, 1.353, 22.75], [5.274, 4.824, 24.088], [8.012, 2.54, 15.532], [-0.052, 2.431, 20.003], [9.439, 7.08, 14.589], [8.442, 5.7, 16.901], [0.177, 2.431, 22.162], [1.132, 6.743, 13.472], [8.229, 3.041, 22.759], [4.796, 8.321, 20.288], [9.317, 4.257, 20.836], [3.733, 6.194, 14.643], [7.393, 8.034, 21.499], [8.028, 10.315, 22.442], [3.046, 3.656, 14.038], [5.098, 10.164, 22.234]]}, "run_times": ["melt and quench of 2 cells with the learned potential PET-MAD, 64 runs (192 atoms): 2,609 to 7,186 s each on 4 vCPUs (AMD EPYC, Intel Xeon).", "r²SCAN relaxation, 127 runs (192 atoms): 134 to 1,825 s each on 16 vCPUs (AMD EPYC, Intel Xeon).", "HSE06 single point, 4 runs (192 atoms): 673 to 874 s each on 16 vCPUs (AMD EPYC)."]}